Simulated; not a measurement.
{"material": "HfIr₃ on AlN(10-10)", "family": "contacts to nitride semiconductors", "design": {"semiconductor": "AlN", "face": "(10-10)", "contact": "HfIr3"}, "name": "HfIr₃ on AlN(10-10)", "semiconductor": "AlN", "semiconductor_face": "(10-10)", "contact": "HfIr3", "contact_structure": "relaxed from COD 1522740", "contact_space_group": "Pm-3m", "spin": "none, so any magnetic order is left out", "terminating_element": null, "segregated_element": null, "method": "Periodic cells of alternating semiconductor and contact, each with two interfaces and its own orientation of the contact, which takes the strain. The learned potential PET-MAD chose each cell's endings and arrangement. Our DFT code then relaxed all but the semiconductor's middle in r²SCAN (PAW, 480 eV). A barrier joins r²SCAN's Fermi level to the bulk's HSE06 band edges through the electrostatic potential in that middle, with spin–orbit coupling in the valence edge. It and the interface energy are means of the cell's two interfaces. The interface energy is against the bulk semiconductor and the strained contact, whose strain energy is the learned potential's, at the chemical potentials given, which are in the middle of any range that is left free, and against the pure element for any added atoms. That with no reservoir has each cell at the potentials that favour it least, of those that the two crystals allow. A relaxation has settled once its forces are under 0.12 eV/Å and the next step promises under 0.03 eV, or once they are under 0.35 eV/Å and two steps have gained under 0.03 eV.", "check_against_measurements": {"summary": "This method failed its comparison with measurements on such contacts. Against published electron barriers of 13 contacts on GaN and AlN, it was 1.16 eV off (root mean square), though studies of n-type and p-type layers differ by more than that among themselves. Within one study, the difference between two contacts was 1.00 eV off, which is worse than the 0.42 eV of predicting none. AlGaN₂, BN, most compounds and interface energies are unchecked. That comparison came before the search was made to favour stoichiometric faces, and a rerun of most of its cases was still worse than predicting none. The calculated gaps of GaN and AlN are 3.15 and 5.61 eV, against a measured 3.43 (Liu et al., MRS Proceedings) and 6.02 (Physical Review B 82, 075208, 2010). So these values are this method's, and aren't known to be a real contact's.", "properties": {}}, "notes": ["with one cell, the barrier is that of the arrangement found, and another search could give a different one", "every interface is clean and at 0 K; the search lets the outer 3 to 4 Å of each crystal mix, which for a reactive metal can take up most or all of the contact, as that may be only 11 Å thick", "the search is short and can miss the lowest arrangement, and the barriers have no image lowering or band bending", "the k-mesh is shifted to leave out the zone's centre, so states at a band's very edge aren't sampled; a negative barrier means that the Fermi level lies in the band, and its size is rough", "VASP supplied the band edges' small steps from the k-mesh to the true extrema, and the spin–orbit shift", "in choosing the cells, any more or less N than a stoichiometric face has was priced at whichever end of the semiconductor's range of chemical potentials favours it least"], "electron_barrier_eV": 3.05, "hole_barrier_eV": 2.56, "hse06_band_gap_eV": 5.61, "interface_energy_J_per_m2": 2.28, "interface_energy_with_no_reservoir_J_per_m2": 2.87, "values_are": "means over the cells", "cells_without_a_result": 0, "barrier_standard_error_eV": 0.27, "barrier_standard_error_is": "from the 0.27 eV by which such a contact's cells usually scatter", "chemical_potentials_against_the_elements_eV": {"Al": -1.63, "N": -1.63, "Hf": -1.7, "Ir": -0.57}, "cells": [{"contact_face": "(100)", "contact_strains_percent": [6.1, -6.3], "area_angstrom2": 61.8, "formula": "Al72Hf16Ir40N72", "electron_barrier_eV": 3.05, "hole_barrier_eV": 2.56, "interface_energy_J_per_m2": 2.28, "k_mesh": [4, 4, 1], "largest_force_eV_per_angstrom": 0.114, "relaxation_settled": true, "thickest_mixed_layer_angstrom": 0.0, "contact_atoms": 56, "contact_atoms_over_3.6_angstrom_from_the_semiconductors": 40, "structure_from_the_learned_potential": {"lattice_angstrom": [[3.106, 4.974, 0.0], [-9.318, 4.974, 0.0], [0.77, 1.245, 38.857]], "species": ["Ir", "Ir", "Ir", "Ir", "Ir", "Ir", "Ir", "Ir", "Hf", "Ir", "Ir", "Ir", "Hf", "Hf", "Ir", "Hf", "N", "Al", "Al", "N", "N", "Al", "Al", "N", "N", "Al", "N", "Al", "Al", "Al", "N", "N", "N", "Al", "N", "Al", "N", "Al", "N", "Al", "N", "N", "Al", "Al", "N", "Al", "N", "Al", "Al", "N", "Al", "N", "Al", "N", "Al", "N", "Al", "N", "Al", "N", "Al", "N", "Al", "N", "Al", "N", "Al", "N", "Al", "N", "Al", "N", "Al", "N", "Al", "N", "Al", "N", "Al", "N", "Al", "N", "Al", "N", "Al", "N", "Al", "N", "Al", "N", "Al", "N", "Al", "N", "Al", "N", "Al", "N", "Al", "N", "Al", "N", "Al", "N", "Al", "N", "Al", "N", "Al", "N", "Al", "N", "Al", "N", "Al", "N", "Al", "N", "Al", "N", "Al", "N", "Al", "N", "Al", "N", "Al", "N", "Al", "N", "Al", "N", "Al", "Al", "N", "N", "Al", "N", "Al", "N", "Al", "N", "Al", "N", "N", "N", "Al", "Al", "Al", "N", "Al", "N", "N", "Al", "Al", "N", "N", "Al", "Al", "N", "Hf", "Ir", "Hf", "Hf", "Ir", "Ir", "Ir", "Hf", "Ir", "Ir", "Ir", "Ir", "Ir", "Ir", "Ir", "Ir", "Hf", "Hf", "Hf", "Hf", "Ir", "Ir", "Ir", "Ir", "Ir", "Ir", "Ir", "Ir", "Ir", "Ir", "Ir", "Ir", "Hf", "Hf", "Hf", "Hf", "Ir", "Ir", "Ir", "Ir"], "cartesian_positions_angstrom": [[-5.151, 7.271, -15.567], [0.238, 0.886, -15.527], [-6.77, 4.65, -15.54], [-4.42, 3.375, -15.461], [1.689, 3.202, -15.422], [-2.081, 2.149, -15.368], [-2.762, 6.047, -15.36], [-0.514, 4.677, -15.304], [-4.851, 5.363, -13.767], [1.544, 5.198, -13.538], [-2.479, 4.182, -13.487], [-3.376, 7.913, -13.42], [-0.779, 6.747, -13.353], [-0.122, 2.751, -13.317], [-7.592, 5.661, -13.29], [-6.137, 8.113, -13.14], [-3.117, 3.038, -11.408], [-3.043, 4.984, -11.233], [0.123, 4.908, -11.22], [-3.128, 8.037, -11.215], [-0.011, 3.031, -11.184], [-6.32, 4.93, -11.18], [-0.048, 0.134, -11.161], [-6.214, 8.166, -11.078], [-4.668, 5.545, -10.418], [-1.555, 7.488, -10.375], [-1.489, 5.583, -10.368], [-1.588, 2.492, -10.345], [-4.668, 7.455, -10.328], [-7.763, 7.487, -10.276], [-7.783, 5.614, -10.246], [1.532, 5.598, -10.211], [-4.649, 3.085, -8.578], [-4.657, 4.98, -8.542], [-1.57, 3.102, -8.552], [-1.532, 4.993, -8.526], [-4.653, 8.034, -8.525], [-7.777, 4.962, -8.474], [1.543, 3.089, -8.483], [1.548, 4.979, -8.451], [-3.102, 5.572, -7.658], [-6.202, 5.559, -7.634], [-3.096, 7.469, -7.634], [-3.107, 2.508, -7.63], [-0.012, 5.585, -7.604], [-0.016, 2.5, -7.616], [0.0, 0.601, -7.594], [-6.213, 7.462, -7.612], [-3.105, 4.991, -5.834], [-3.108, 3.093, -5.842], [-0.004, 4.987, -5.813], [-0.006, 3.09, -5.829], [-6.208, 4.983, -5.822], [-3.102, 8.056, -5.844], [0.0, 0.009, -5.806], [-6.21, 8.057, -5.828], [-4.659, 2.501, -4.931], [-1.553, 5.576, -4.931], [-1.553, 2.501, -4.931], [1.553, 5.576, -4.931], [-4.659, 7.475, -4.931], [-4.659, 5.576, -4.931], [1.553, 2.501, -4.931], [-7.765, 5.576, -4.931], [-1.553, 4.988, -3.138], [-1.553, 3.089, -3.138], [1.553, 4.988, -3.138], [1.553, 3.089, -3.138], [-4.659, 4.988, -3.138], [-4.659, 3.089, -3.138], [-7.765, 4.988, -3.138], [-4.659, 8.062, -3.138], [-3.106, 2.501, -2.242], [0.0, 5.576, -2.242], [0.0, 2.501, -2.242], [0.0, 0.602, -2.242], [-3.106, 7.475, -2.242], [-3.106, 5.576, -2.242], [-6.212, 7.475, -2.242], [-6.212, 5.576, -2.242], [0.0, 4.988, -0.448], [0.0, 3.089, -0.448], [0.0, 0.014, -0.448], [-6.212, 8.062, -0.448], [-3.106, 4.988, -0.448], [-3.106, 3.089, -0.448], [-6.212, 4.988, -0.448], [-3.106, 8.062, -0.448], [-1.553, 2.501, 0.448], [1.553, 5.576, 0.448], [1.553, 2.501, 0.448], [-7.765, 5.576, 0.448], [-4.659, 2.501, 0.448], [-1.553, 5.576, 0.448], [-4.659, 7.475, 0.448], [-4.659, 5.576, 0.448], [1.553, 4.988, 2.242], [1.553, 3.089, 2.242], [-7.765, 4.988, 2.242], [-4.659, 8.062, 2.242], [-1.553, 4.988, 2.242], [-1.553, 3.089, 2.242], [-4.659, 4.988, 2.242], [-4.659, 3.089, 2.242], [0.0, 2.501, 3.138], [0.0, 0.602, 3.138], [-6.212, 7.475, 3.138], [-6.212, 5.576, 3.138], [-3.106, 2.501, 3.138], [0.0, 5.576, 3.138], [-3.106, 7.475, 3.138], [-3.106, 5.576, 3.138], [0.0, 0.014, 4.931], [-6.212, 8.062, 4.931], [-6.212, 4.988, 4.931], [-3.106, 8.062, 4.931], [0.0, 4.988, 4.931], [0.0, 3.089, 4.931], [-3.106, 4.988, 4.931], [-3.106, 3.089, 4.931], [1.549, 2.502, 5.814], [-7.77, 5.579, 5.829], [-4.659, 7.47, 5.806], [-4.657, 5.572, 5.827], [-1.552, 2.506, 5.834], [1.55, 5.581, 5.842], [-4.654, 2.497, 5.822], [-1.549, 5.57, 5.844], [-4.659, 4.977, 7.611], [-4.657, 8.063, 7.593], [-7.779, 4.989, 7.616], [1.544, 3.101, 7.604], [1.554, 4.997, 7.63], [-1.541, 4.985, 7.635], [-4.646, 3.074, 7.632], [-1.547, 3.088, 7.659], [-6.214, 7.468, 8.451], [-6.22, 5.578, 8.484], [-3.116, 7.452, 8.471], [-3.099, 5.55, 8.525], [0.024, 2.51, 8.526], [-0.015, 0.618, 8.552], [-3.102, 2.497, 8.543], [0.011, 5.575, 8.579], [-6.229, 8.087, 10.211], [-3.12, 8.104, 10.239], [-6.206, 5.004, 10.277], [-3.112, 4.973, 10.329], [3.073, 4.982, 10.346], [0.069, 3.1, 10.368], [-0.0, 5.006, 10.377], [-3.114, 3.063, 10.42], [-4.658, 5.686, 11.08], [-4.699, 7.603, 11.158], [-1.662, 7.424, 11.18], [-7.773, 5.519, 11.185], [-1.573, 5.556, 11.217], [-7.637, 7.397, 11.223], [-1.487, 2.5, 11.23], [1.544, 5.531, 11.41], [-4.58, 5.641, 13.142], [-2.926, 8.162, 13.302], [-7.885, 5.236, 13.32], [0.77, 4.256, 13.355], [-1.822, 5.429, 13.42], [-0.936, 1.69, 13.484], [-6.231, 7.686, 13.541], [-3.299, 2.88, 13.766], [1.03, 2.186, 15.309], [-1.214, 3.56, 15.359], [2.575, 4.644, 15.367], [-6.074, 5.687, 15.424], [0.232, 5.864, 15.454], [-2.115, 7.132, 15.55], [-4.431, 8.327, 15.526], [-3.598, 4.782, 15.566], [0.641, 4.003, 17.423], [-7.945, 5.261, 17.421], [-4.016, 6.551, 17.547], [-3.223, 2.822, 17.434], [-0.924, 1.564, 17.378], [-6.375, 7.716, 17.378], [-5.562, 4.041, 17.481], [-1.649, 5.303, 17.485], [0.266, 5.899, 19.421], [1.033, 2.19, 19.387], [-4.391, 8.413, 19.448], [-3.612, 4.656, 19.456], [2.559, 4.633, 19.389], [-5.957, 5.916, 19.408], [-2.057, 7.142, 19.464], [-1.312, 3.375, 19.457], [0.595, 4.021, 21.421], [-7.91, 5.328, 21.319], [-4.001, 6.555, 21.432], [-3.239, 2.742, 21.426], [-0.94, 1.486, 21.469], [-6.344, 7.791, 21.381], [-5.534, 4.079, 21.389], [-1.702, 5.275, 21.484]]}, "structure_relaxed_in_r2scan": {"lattice_angstrom": [[3.106, 4.974, 0.0], [-9.318, 4.974, 0.0], [0.766, 1.223, 38.818]], "species": ["Ir", "Ir", "Ir", "Ir", "Ir", "Ir", "Ir", "Ir", "Hf", "Ir", "Ir", "Ir", "Hf", "Hf", "Ir", "Hf", "N", "Al", "Al", "N", "N", "Al", "Al", "N", "N", "Al", "N", "Al", "Al", "Al", "N", "N", "N", "Al", "N", "Al", "N", "Al", "N", "Al", "N", "N", "Al", "Al", "N", "Al", "N", "Al", "Al", "N", "Al", "N", "Al", "N", "Al", "N", "Al", "N", "Al", "N", "Al", "N", "Al", "N", "Al", "N", "Al", "N", "Al", "N", "Al", "N", "Al", "N", "Al", "N", "Al", "N", "Al", "N", "Al", "N", "Al", "N", "Al", "N", "Al", "N", "Al", "N", "Al", "N", "Al", "N", "Al", "N", "Al", "N", "Al", "N", "Al", "N", "Al", "N", "Al", "N", "Al", "N", "Al", "N", "Al", "N", "Al", "N", "Al", "N", "Al", "N", "Al", "N", "Al", "N", "Al", "N", "Al", "N", "Al", "N", "Al", "N", "Al", "N", "Al", "Al", "N", "N", "Al", "N", "Al", "N", "Al", "N", "Al", "N", "N", "N", "Al", "Al", "Al", "N", "Al", "N", "N", "Al", "Al", "N", "N", "Al", "Al", "N", "Hf", "Ir", "Hf", "Hf", "Ir", "Ir", "Ir", "Hf", "Ir", "Ir", "Ir", "Ir", "Ir", "Ir", "Ir", "Ir", "Hf", "Hf", "Hf", "Hf", "Ir", "Ir", "Ir", "Ir", "Ir", "Ir", "Ir", "Ir", "Ir", "Ir", "Ir", "Ir", "Hf", "Hf", "Hf", "Hf", "Ir", "Ir", "Ir", "Ir"], "cartesian_positions_angstrom": [[-5.192, 7.293, -15.562], [0.248, 0.967, -15.518], [-6.74, 4.714, -15.546], [-4.423, 3.42, -15.448], [1.695, 3.24, -15.445], [-2.069, 2.204, -15.399], [-2.774, 6.092, -15.346], [-0.511, 4.706, -15.284], [-4.811, 5.421, -13.769], [1.551, 5.238, -13.562], [-2.484, 4.191, -13.467], [-3.394, 7.997, -13.401], [-0.805, 6.761, -13.382], [-0.126, 2.788, -13.306], [-7.596, 5.716, -13.328], [-6.127, 8.166, -13.142], [-3.107, 3.04, -11.392], [-3.046, 4.984, -11.23], [0.13, 4.934, -11.246], [-3.121, 8.039, -11.2], [-0.005, 3.045, -11.176], [-6.346, 4.94, -11.211], [-0.042, 0.162, -11.172], [-6.212, 8.172, -11.081], [-4.68, 5.548, -10.414], [-1.548, 7.489, -10.379], [-1.493, 5.586, -10.35], [-1.585, 2.493, -10.35], [-4.665, 7.454, -10.341], [-7.759, 7.495, -10.279], [-7.785, 5.623, -10.22], [1.537, 5.602, -10.199], [-4.647, 3.089, -8.567], [-4.662, 4.984, -8.562], [-1.565, 3.105, -8.542], [-1.531, 4.997, -8.539], [-4.655, 8.036, -8.52], [-7.778, 4.966, -8.481], [1.545, 3.094, -8.476], [1.55, 4.982, -8.459], [-3.105, 5.574, -7.658], [-6.2, 5.559, -7.628], [-3.096, 7.472, -7.644], [-3.105, 2.51, -7.634], [-0.011, 5.587, -7.6], [-0.014, 2.5, -7.622], [-0.0, 0.601, -7.586], [-6.213, 7.462, -7.619], [-3.106, 4.993, -5.845], [-3.108, 3.095, -5.834], [-0.005, 4.988, -5.821], [-0.005, 3.091, -5.823], [-6.207, 4.983, -5.831], [-3.102, 8.056, -5.838], [-0.0, 0.009, -5.812], [-6.209, 8.057, -5.822], [-4.659, 2.501, -4.931], [-1.553, 5.576, -4.931], [-1.553, 2.501, -4.931], [1.553, 5.576, -4.931], [-4.659, 7.475, -4.931], [-4.659, 5.576, -4.931], [1.553, 2.501, -4.931], [-7.765, 5.576, -4.931], [-1.553, 4.988, -3.138], [-1.553, 3.089, -3.138], [1.553, 4.988, -3.138], [1.553, 3.089, -3.138], [-4.659, 4.988, -3.138], [-4.659, 3.089, -3.138], [-7.765, 4.988, -3.138], [-4.659, 8.062, -3.138], [-3.106, 2.501, -2.242], [0.0, 5.576, -2.242], [0.0, 2.501, -2.242], [0.0, 0.602, -2.242], [-3.106, 7.475, -2.242], [-3.106, 5.576, -2.242], [-6.212, 7.475, -2.242], [-6.212, 5.576, -2.242], [0.0, 4.988, -0.448], [0.0, 3.089, -0.448], [0.0, 0.014, -0.448], [-6.212, 8.062, -0.448], [-3.106, 4.988, -0.448], [-3.106, 3.089, -0.448], [-6.212, 4.988, -0.448], [-3.106, 8.062, -0.448], [-1.553, 2.501, 0.448], [1.553, 5.576, 0.448], [1.553, 2.501, 0.448], [-7.765, 5.576, 0.448], [-4.659, 2.501, 0.448], [-1.553, 5.576, 0.448], [-4.659, 7.475, 0.448], [-4.659, 5.576, 0.448], [1.553, 4.988, 2.242], [1.553, 3.089, 2.242], [-7.765, 4.988, 2.242], [-4.659, 8.062, 2.242], [-1.553, 4.988, 2.242], [-1.553, 3.089, 2.242], [-4.659, 4.988, 2.242], [-4.659, 3.089, 2.242], [0.0, 2.501, 3.138], [0.0, 0.602, 3.138], [-6.212, 7.475, 3.138], [-6.212, 5.576, 3.138], [-3.106, 2.501, 3.138], [0.0, 5.576, 3.138], [-3.106, 7.475, 3.138], [-3.106, 5.576, 3.138], [0.0, 0.014, 4.931], [-6.212, 8.062, 4.931], [-6.212, 4.988, 4.931], [-3.106, 8.062, 4.931], [0.0, 4.988, 4.931], [0.0, 3.089, 4.931], [-3.106, 4.988, 4.931], [-3.106, 3.089, 4.931], [1.548, 2.5, 5.822], [-7.77, 5.577, 5.824], [-4.659, 7.469, 5.812], [-4.656, 5.57, 5.822], [-1.552, 2.506, 5.845], [1.551, 5.581, 5.835], [-4.654, 2.496, 5.83], [-1.549, 5.568, 5.839], [-4.659, 4.975, 7.619], [-4.658, 8.061, 7.585], [-7.777, 4.986, 7.623], [1.543, 3.099, 7.6], [1.554, 4.996, 7.635], [-1.542, 4.984, 7.644], [-4.646, 3.072, 7.627], [-1.55, 3.086, 7.658], [-6.213, 7.468, 8.459], [-6.218, 5.58, 8.477], [-3.119, 7.452, 8.48], [-3.101, 5.549, 8.521], [0.024, 2.509, 8.541], [-0.011, 0.617, 8.543], [-3.108, 2.497, 8.561], [0.013, 5.575, 8.568], [-6.226, 8.085, 10.2], [-3.124, 8.108, 10.219], [-6.203, 5.006, 10.28], [-3.112, 4.967, 10.342], [3.074, 4.976, 10.35], [0.063, 3.097, 10.354], [0.006, 5.0, 10.38], [-3.126, 3.061, 10.411], [-4.657, 5.686, 11.085], [-4.698, 7.623, 11.173], [-1.686, 7.426, 11.211], [-7.768, 5.524, 11.177], [-1.567, 5.551, 11.202], [-7.63, 7.413, 11.249], [-1.494, 2.495, 11.227], [1.552, 5.526, 11.389], [-4.568, 5.682, 13.148], [-2.914, 8.203, 13.334], [-7.889, 5.256, 13.309], [0.74, 4.25, 13.38], [-1.844, 5.495, 13.398], [-0.944, 1.681, 13.459], [-6.234, 7.71, 13.568], [-3.259, 2.919, 13.767], [1.018, 2.182, 15.282], [-1.225, 3.593, 15.345], [2.59, 4.68, 15.401], [-6.071, 5.711, 15.453], [0.229, 5.884, 15.444], [-2.079, 7.182, 15.558], [-4.418, 8.397, 15.514], [-3.644, 4.78, 15.563], [0.631, 4.016, 17.407], [-7.937, 5.307, 17.43], [-4.014, 6.57, 17.524], [-3.216, 2.846, 17.426], [-0.93, 1.57, 17.372], [-6.358, 7.759, 17.377], [-5.571, 4.046, 17.487], [-1.66, 5.31, 17.461], [0.274, 5.953, 19.393], [1.033, 2.236, 19.38], [-4.404, 8.435, 19.416], [-3.61, 4.692, 19.444], [2.542, 4.644, 19.372], [-5.978, 5.903, 19.387], [-2.08, 7.135, 19.445], [-1.329, 3.383, 19.437], [0.606, 4.073, 21.381], [-7.913, 5.343, 21.294], [-4.002, 6.574, 21.401], [-3.249, 2.755, 21.41], [-0.925, 1.529, 21.436], [-6.364, 7.786, 21.336], [-5.549, 4.082, 21.368], [-1.706, 5.282, 21.44]]}}], "notes_on_the_results": {"notes": ["the search could add or remove atoms at the chemical potentials given, as if from a reservoir, and the interface energy includes what that gained; had the two crystals been their only source, with pure elements left over, the same cells would give 2.87 J/m², or less if those elements reacted in turn"]}, "run_times": ["structure search with the learned potential PET-MAD (200 atoms): 1,583 s on 16 vCPUs (AMD EPYC).", "r²SCAN relaxation in our DFT code (200 atoms): 365 s on 16 vCPUs (AMD EPYC).", "r²SCAN single point in our DFT code (200 atoms): 1,063 s on 16 vCPUs (AMD EPYC)."]}